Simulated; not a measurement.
{"formula": "ScNi2B2", "space_group": "I4/mmm", "property": "relaxed structure and formation energy", "method": {"name": "r²SCAN", "program": "dft", "known_error": "On magnetic metals in our tests, it missed measured formation enthalpies by 0.08 eV per atom and volumes by 2% on average. Its competing phases and elements may have used any of our builds. Put on one zero, their energies agreed within 0.13 meV per atom in nine of ten, but about one magnetic run in fifty ended in another state."}, "notes": ["A learned potential took the relaxation's first steps, and DFT finished it. No distortion of lower symmetry was looked for, except any that an order of spins or orbitals brings, so the crystal may be unstable against one.", "The hull is built from a list of measured and predicted phases of these elements, in the same method. Most of those were relaxed by a learned potential and then loosely by DFT, which in a few left the potential's cell as it was.", "In our tests the cohesive energies of 22 transition metals missed by 0.4 eV per atom on average, and a compound carries its elements' errors in proportion.", "The states at the Fermi level are averaged over about 0.1 eV.", "The formation energy is relative to hcp Sc (ferromagnetic in r²SCAN, unlike the real metal; the moments lower that metal by about 40 meV per Sc atom), ferromagnetic fcc Ni and α-rhombohedral B."], "caution": "Some of these results are doubtful; see the notes after them.", "values": {"formation_energy_eV_per_atom": -0.611, "energy_above_hull_meV_per_atom": 17, "cohesive_energy_eV_per_atom": 5.75, "band_gap_eV": 0.0, "states_at_fermi_level_per_eV_per_atom": 0.6, "unenhanced_sommerfeld_coefficient_mJ_per_K2_per_mol_of_atoms": 1.42, "density_g_per_cm3": 6.05, "volume_Å3_per_atom": 10.11, "magnetic_order": "ferromagnetic", "kind_of_order_is_decided_in_this_method": false, "net_moment_μB_per_formula_unit": 0.3, "dimensions_of_bonding": 3, "is_polar": false, "nearest_neighbours_Å": {"B–B": 1.81, "Ni–B": 2.12, "Sc–B": 2.59}, "neighbours": {"Sc": "8 B at 2.59 Å, 8 Ni at 2.75 Å and 4 Sc at 3.43 Å [2 more B at 3.39 Å]", "Ni": "4 B at 2.12 Å, 4 Ni at 2.43 Å and 4 Sc at 2.75 Å [NiB₄ tetrahedron]", "B": "1 B at 1.81 Å, 4 Ni at 2.12 Å and 4 Sc at 2.59 Å"}, "lowest_mixture_of_other_formulas": [{"formula": "Sc3Ni20B6", "space_group": "Fm-3m", "share_of_atoms": 0.58, "formation_energy_eV_per_atom": -0.429, "structure_is_from": "the Materials Project"}, {"formula": "ScB2", "space_group": "P6/mmm", "share_of_atoms": 0.42, "formation_energy_eV_per_atom": -0.903, "structure_is_from": "the Materials Project"}], "energy_above_that_mixture_meV_per_atom": 17}, "structure": {"cell": {"a": 3.43, "c": 8.587}, "sites": [["Sc", "2a", 0, 0, 0], ["Ni", "4d", 0, 0.5, 0.25], ["B", "4e", 0, 0, 0.3945]], "relaxed_in": "r²SCAN", "before_relaxation": {"source": "a calculated one from the Alexandria database", "space_group": "I4/mmm", "cell": {"a": 3.447, "c": 8.654}, "sites": [["Sc", "2a", 0, 0, 0], ["Ni", "4d", 0, 0.5, 0.25], ["B", "4e", 0, 0, 0.3958]]}}, "notes_on_the_results": {"notes": ["Another structure of this formula, one built by analogy with a form of YNi₂B₂, in space group C2/c, lies 33 meV per atom above the crystal.", "The relaxed crystal is itself among the listed phases, one from Alexandria.", "The magnetic order is undecided, since the lowest states are too close to rank with confidence. DFT often gives a metal weak moments that the real one lacks, so this one's may not be real."]}, "run_times": {"relaxation_and_ground_state": ["The learned potential PET-OMat, first guess at the structure, which DFT may not use (5 atoms): 13 s on 4 vCPUs (AMD EPYC).", "r²SCAN single point, 11 runs: from 5 s (5 atoms, 864 k-points, light settings) to 26 s (10 atoms, 432 k-points, spin-polarised, light settings) on 4 vCPUs (AMD EPYC), summing to 2.3 min.", "r²SCAN relaxation, 2 runs (5 atoms): 12 s (1,600 k-points, 4 steps) and 19 s (864 k-points, spin-polarised, 5 steps) on 4 vCPUs (AMD EPYC).", "r²SCAN relaxation (5 atoms, 1,600 k-points, spin-polarised, 4 steps): 8 s on 16 vCPUs (AMD EPYC).", "r²SCAN single point with band energies (5 atoms, 1,600 k-points, bands at 348 k-points, spin-polarised): 7 s on 16 vCPUs (AMD EPYC).", "Together these used 16 vCPU-minutes."]}}